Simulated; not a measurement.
{"formula": "Na2UPuBr8", "space_group": "P2/m", "property": "magnetic ground state among collinear orders", "method": {"name": "r²SCAN+U (U = 1 eV on uranium and 1 eV on Pu)", "program": "dft", "known_error": "Our tests don't give its error for the magnetic order of a compound of Np or Pu, and it can choose the wrong order, or give one to a crystal that really has none."}, "notes": ["The moments are spins alone, and a site's is that within a sphere whose radius is about 0.4 of its atom's shortest bond.", "The values with spin–orbit coupling rest on a further run, with no atom moved and the spins started along c. All the others leave it out. A small change in an actinide's spin doesn't show that the coupling matters little.", "The moments on uranium and plutonium are the spins alone, without the orbital moment, which opposes the spin and is usually as large or larger. The real moments on uranium and plutonium, and their order, may be quite different, or they may vanish. With five 5f electrons plutonium's real moment is about 1 μB at most, and with six it is zero, so a larger spin here doesn't mean a larger real moment.", "In our tests on UO₂, CeO₂ and CeF₃, the gap in r²SCAN+U was about 1 to 3 eV too narrow (against the measured gaps in Chen and Kaltsoyannis, J. Phys. Chem. C 126, 11426, 2022; Lukens et al., Chemical Science, 2023; and Itoh et al., Journal of Luminescence, 2009)."], "caution": "Some of these results are doubtful; see the notes after them.", "values": {"magnetic_order": "ferromagnetic", "kind_of_order_is_decided_in_this_method": false, "net_moment_μB_per_formula_unit": 8.0, "magnetisation_T": 0.22, "site_moments_μB": {"U": 2.75, "Pu": 4.81}, "with_spin_orbit": {"sizes_of_spin_moments_μB": {"U": 2.64, "Pu": 4.64}, "net_spin_moment_μB_per_formula_unit": 7.75}, "without_it_on_the_same_k_points": {"sizes_of_spin_moments_μB": {"U": 2.75, "Pu": 4.81}, "net_spin_moment_μB_per_formula_unit": 8.0}, "list_of_orders": [{"order": "spins opposed in none of the Pu–U pairs at 4.43 Å, all of the U–U pairs at 6.67 Å and all at 7.05 Å", "energy_meV_per_magnetic_atom": -0.2}, {"order": "spins opposed in none of the Pu–U pairs at 4.43 Å, all of the U–U pairs at 6.67 Å and none at 7.05 Å", "energy_meV_per_magnetic_atom": -0.1}, {"order": "spins opposed in none of the Pu–U pairs at 4.43 Å, none of the U–U pairs at 6.67 Å and all at 7.05 Å", "energy_meV_per_magnetic_atom": 0.0}, {"order": "parallel spins", "energy_meV_per_magnetic_atom": 0}, {"order": "spins opposed in all of the Pu–U pairs at 4.43 Å, none of the U–U pairs at 6.67 Å and all at 7.05 Å", "energy_meV_per_magnetic_atom": 5.6}, {"order": "Pu opposed to U (spins opposed in all of the Pu–U pairs at 4.43 Å, none of the U–U pairs at 6.67 Å and none at 7.05 Å)", "energy_meV_per_magnetic_atom": 6.7}]}, "structure": {"cell": {"a": 6.673, "b": 8.87, "c": 7.048, "beta": 92.88}, "sites": [["Na", "2i", 0, 0.2509, 0], ["U", "1g", 0.5, 0, 0.5], ["Pu", "1h", 0.5, 0.5, 0.5], ["Br", "2m", 0.238, 0, 0.1634], ["Br", "2n", 0.2356, 0.5, 0.1724], ["Br", "4o", 0.2704, 0.2519, 0.6584]], "relaxed_in": "r²SCAN+U (U = 1 eV on uranium and 1 eV on Pu)", "starting_structure": "a calculated one from the Alexandria database"}, "ground_state": {"method": "r²SCAN+U", "program": "dft", "energy_above_hull_meV_per_atom": 39}, "notes_on_the_results": {"notes": ["By their coarse meshes of k-points, the list's energies can be several meV off.", "The magnetic order is undecided, since the lowest states are too close to rank with confidence. One of them has opposed spins and no net moment, and the values are for another.", "This is the lowest state found from 13 collinear starts. The list's distances and energies, per U or Pu atom, are from rougher runs with fewer k-points, on the structure relaxed from parallel spins. With the full k-points, and relaxed only where that promised a gain, the best other state lies 0.3 meV per U or Pu atom higher. The list leaves out further states, from +2.0 up.", "The electrons with a U may settle in several states, and this is the lowest that a search found in this cell."]}}